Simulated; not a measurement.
{"title": "Diffusion of Li through Hf, as an interstitial", "series": ["Guests in Hf, between the sites", "Li in elemental metals, between the sites"], "method": "Plane-wave PAW DFT in our DFT code, in a neutral periodic cell of the ideal crystal, of fixed size, at 0 K, with no zero-point energy or spin–orbit coupling. The learned potential PET-MAD-S 1.6 proposed starting structures, and gives none of the values. r²SCAN relaxed them with quicker settings: a 2×2×2 k-mesh, a smearing of 0.2 eV, coarser grids, larger cores for a host's late metals, and plane waves that fade out around 390 eV. r²SCAN's energies are single points at those structures, on a 5×5×5 mesh (interpolated from a coarser one) with that cutoff at 390 eV and a search for lower electronic and magnetic states, and are extrapolated from a smearing of 0.1 eV to none. PBEsol, RPBE and optB86b-vdW gave single points on the coarse mesh, with spin only where r²SCAN has moments and with those structures stretched to each one's own lattice, and take r²SCAN's correction for the mesh.", "search": "The potential found 6 forms and tried 22 paths between them. r²SCAN then made 10 relaxations, screened the saddles that could matter by single points, and made 11 climbing-image elastic bands, from bent starts. No saddle's vibrations were calculated. The search lets the guest push out a host atom that stays near, but adds no other defect to the ideal crystal. This is diffusion through the perfect lattice, while in a real film grain boundaries are often much faster.", "definitions": "The migration barrier is the highest saddle of the lowest path found on which the guest can travel without end, over the defect's lowest form. The highest saddle over the guest's own element is the solution energy plus the barrier. The guest comes from body-centred cubic Li. A relaxation volume is by how much the defect would swell the crystal at a fixed shape (which the bulk modulus also assumes), and directions are on the conventional cell's three axes.", "known_errors": "Against measurements, the main method's activation energies, by the lower of both routes, were 24% off on average (0.28 eV, and at worst 56% too low, for Ni in Zr) for 5 fast diffusers in Ti and Zr. Differences between guests in one host were off by 0.26 eV, which is 26% of their mean size, and 6 of the 6 over 0.3 eV had the right sign. That misses our mark for the values. The barrier wasn't checked apart from the other terms. In tests, a final mesh 1.6 times as dense moved 9 barriers by 0.01 eV on average (0.4% of their size, and 0.03 eV at most), and 21 vacancies' formation energies by 0.03 eV on average (1.4% of their size, and 0.13 eV at most). Cells of twice the size moved 14 barriers by 0.09 eV on average (3.0% of their size, and 0.39 eV at most), and 12 vacancies' formation energies by 0.07 eV on average (2.3% of their size, and 0.29 eV at most). VASP in our DFT code's place moved 7 barriers by 0.01 eV on average (0.3% of their size, and 0.02 eV at most), and 4 vacancies' formation energies by 0.01 eV on average (0.3% of their size, and 0.02 eV at most). The search can miss a lower path or form. Of 53 routes that a test searched again, twice as hard and with other potentials, 4 ended with a saddle or a resting form over 0.1 eV lower, and 2 with one that much higher, by up to 23% of the barrier. ", "host": {"name": "Hf", "structure": "hexagonal close-packed", "space_group": "P6_3/mmc (194)", "r²SCAN lattice constants, Å": [3.199, 3.199, 5.047], "r²SCAN bulk modulus, GPa": 110, "supercell": "96 sites, at least 12.79 Å from their images"}, "values": {"migration barrier, eV": {"r²SCAN": 0.28, "PBEsol": 0.21, "RPBE": 0.17, "optB86b-vdW": 0.2}, "solution energy, eV": {"r²SCAN": 2.86, "PBEsol": 2.87, "RPBE": 2.83, "optB86b-vdW": 2.87}, "highest saddle over the guest's own element, eV": {"r²SCAN": 3.14, "PBEsol": 3.08, "RPBE": 2.99, "optB86b-vdW": 3.07}, "highest saddle over the guest on a host's site, eV": {"r²SCAN": 2.23, "PBEsol": 2.3, "RPBE": 2.25, "optB86b-vdW": 2.29}, "directions": "That barrier is for travel along [0 0 1] or any equivalent.", "migration barrier in all three dimensions, eV": {"r²SCAN": 0.71, "PBEsol": 0.61, "RPBE": 0.63, "optB86b-vdW": 0.6}, "agreement": "r²SCAN, PBEsol, RPBE and optB86b-vdW put the migration barrier from 0.17 to 0.28 eV, a spread of 39% of r²SCAN's value."}, "rates": {"about": "Each is log₁₀ of a rate in s⁻¹, as ν exp(−E/kT) with that functional's energy. ν is 7.4 THz, the frequency in a sine-shaped well of the limiting hop's r²SCAN height, length and mass. That leaves out the entropy and the number of equivalent hops, which can add two or more decades, and an error of 0.1 eV is 0.75 decades at 400 °C. Where the barrier is under a few kT, this law doesn't hold.", "one interstitial's passages over the highest saddle": {"100 °C": {"r²SCAN": 9.1, "PBEsol": 10.0, "RPBE": 10.6, "optB86b-vdW": 10.2}, "400 °C": {"r²SCAN": 10.8, "PBEsol": 11.3, "RPBE": 11.6, "optB86b-vdW": 11.4}, "800 °C": {"r²SCAN": 11.5, "PBEsol": 11.9, "RPBE": 12.1, "optB86b-vdW": 11.9}}}, "the lowest form, in r²SCAN": {"form": "The guest lies off the sites, 1.87 Å from the nearest.", "guest's nearest atoms' distances, Å": {"Hf": [2.28, 2.28, 2.28, 2.9, 2.9, 2.9]}, "guest's moment, μB": 0.0, "relaxation volume, Å³": 13.4, "atoms around the guest (x y z from it, Å)": "Hf -1.94 1.12 0.41; Hf 1.94 1.12 0.41; Hf 0.00 -2.24 0.41; Hf 1.60 -0.92 -2.24; Hf 0.00 1.84 -2.24; Hf -1.60 -0.92 -2.24; Hf 0.00 1.84 2.79; Hf -1.60 -0.92 2.79; Hf 1.59 -0.92 2.79"}, "the highest saddle, in r²SCAN": {"on a hop in which": "the guest moves 1.88 Å", "guest's nearest atoms' distances, Å": {"Hf": [2.39, 2.39, 2.5, 2.51, 2.68, 2.68]}, "guest's moment, μB": 0.0, "relaxation volume, Å³": 15.1, "atoms around the guest (x y z from it, Å)": "Hf -1.38 -1.17 -1.55; Hf -1.38 1.18 1.57; Hf 0.56 2.00 -1.40; Hf 0.57 -1.99 1.42; Hf 2.14 -0.94 -1.31; Hf 2.14 0.93 1.34; Hf -2.65 1.77 -1.16; Hf -2.65 -1.77 1.18"}, "path": {"about": "Energies here are r²SCAN's with the quicker settings, over form A, which is the lowest with the final ones. These hops can be repeated without end, and each round advances the guest by 2.52 Å along [0 0 1] on average.", "forms": {"A": {"energy, eV": 0.0, "form": "The guest lies off the sites, 1.87 Å from the nearest."}}, "hops": [{"from": "A", "to": "A", "in which": "the guest moves 0.64 Å", "top, eV": 0.01}, {"from": "A", "to": "A", "in which": "the guest moves 1.88 Å", "top, eV": 0.27}]}, "run_times": ["r²SCAN relaxation of the perfect supercell, in our DFT code (96 atoms): 105 s on 16 vCPUs (AMD EPYC).", "r²SCAN single points at the full cutoff, on the fine mesh with a search for lower electronic states, and on the coarse mesh, in our DFT code (96 atoms): 1,167 s on 32 vCPUs (AMD EPYC).", "single points in PBEsol, RPBE, optB86b-vdW, in our DFT code (96 atoms): 333 s on 8 vCPUs (AMD EPYC).", "relaxations of a reference crystal or molecule in each functional, in our DFT code, 4 runs (2 atoms): 8 to 14 s each on 8 vCPUs (AMD EPYC).", "a search for forms and paths with the learned potential PET-MAD-S 1.6, which only proposes structures (97 atoms): 281 s on 8 vCPUs (AMD EPYC).", "a stretch of the search for the lowest path, which is many r²SCAN relaxations and elastic bands, in our DFT code (97 atoms): 343 s on one H100.", "r²SCAN single points at the full cutoff, on the fine mesh with a search for lower electronic states, and on the coarse mesh, in our DFT code, 5 runs (97 atoms): 53 to 63 s each on one H100.", "single points in PBEsol, RPBE, optB86b-vdW, in our DFT code (97 atoms): 42 s on one H100."]}